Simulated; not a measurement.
{"formula": "Ba4Nb0.75Ta1.25O9", "space_group": "P6_3/m", "property": "random alloy", "of": {"alloy": "Ba4(Nb1-xTax)2O9", "x": 0.625}, "method": {"name": "r²SCAN on a special quasirandom cell of 120 atoms, at 0 K and without the entropy of mixing; the gap is HSE06's without spin–orbit coupling, self-consistent on one k-point, plus what a dense mesh adds in the end members, and with degenerate band edges averaged", "program": "The DFT code, and icet 4.0 for the arrangement", "known_error": "In our tests on 35 oxides of early transition metals to which it gave over 4 eV, HSE06's gap was always wider than the measured one, mostly an edge of absorption, by 1.0 eV on average; in 15 alloys, mostly of tetrahedral semiconductors, its bowing was 0.2 eV off on average."}, "notes": ["In our tests two codes' mixing energies differed by up to 1.3 meV per atom, which here would be 0.04 eV in the interaction parameter.", "The distances are means over each shared site's 6 nearest atoms.", "The formation energy is relative to bcc Ba, bcc Nb, bcc Ta and O₂ molecules."], "structure": {"cell": {"a": 6.095, "c": 16.523}, "sites": [["Ba", "2a", 0, 0, 0.25], ["Ba", "2b", 0, 0, 0], ["Ba", "4f", "1/3", "2/3", 0.1342], [{"Nb": 0.375, "Ta": 0.625}, "4f", "1/3", "2/3", 0.6593], ["O", "6h", 0.4734, 0.045, 0.25], ["O", "12i", 0.1092, 0.356, 0.6085]], "relaxed_in": "r²SCAN", "starting_structure": "one between the relaxed Ba4Nb2O9 and Ba4Ta2O9, both begun in the structure of Ba4Nb2O9, which is a calculated one from the Materials Project"}, "values": {"band_gap_eV": 5.37, "band_gap_with_spin_orbit_eV": 5.36, "gap_type": "direct", "valence_top_at": "M", "conduction_bottom_at": "M", "gaps_to_the_conduction_edge_at_other_points_eV": {"Γ": 5.58}, "bowing_at_this_x_eV": 0.36, "end_members_gaps_in_this_structure_eV": {"Ba4Nb2O9": 5.16, "Ba4Ta2O9": 5.59}, "mixing_energy_meV_per_atom": -0.2, "interaction_parameter_eV_per_shared_site": -0.007, "formation_energy_eV_per_atom": -3.2, "density_g_per_cm3": 6.18, "volume_Å3_per_atom": 17.72, "volume_above_vegards_law_percent": 0.0, "mean_nearest_neighbour_distances_Å": {"Nb–O": 2.03, "Ta–O": 2.02}}, "ground_state": {"method": "r²SCAN", "program": "dft", "energy_above_hull_meV_per_atom": 0}, "notes_on_the_results": {"notes": ["The structure is the supercell's average, in Ba4Nb2O9's symmetry, and the atoms lie up to 0.04 Å from its sites. A learned potential took the relaxation's first steps, and DFT finished it."]}, "run_times": {"this_property": ["The learned potential PET-MAD, first guess at the structure, which DFT may not use, 2 runs (30 atoms): 9 to 11 s each on 4 vCPUs (AMD EPYC).", "r²SCAN single point, 2 runs (30 atoms): 11 s (32 k-points, spin-polarised) and 11 s (108 k-points) on 16 vCPUs (AMD EPYC).", "r²SCAN relaxation (30 atoms, 32 k-points, 5 steps): 12 s on 16 vCPUs (AMD EPYC).", "r²SCAN single point with band energies, 2 runs (30 atoms, 32 k-points): 17 s (bands at 26 k-points) and 20 s (bands at 50 k-points) on 16 vCPUs (AMD EPYC).", "r²SCAN single point, 2 runs (30 atoms): 10 s (108 k-points) and 11 s (32 k-points, spin-polarised) on 16 vCPUs (AMD EPYC).", "r²SCAN single point, 2 runs (30 atoms, 32 k-points): 25 to 28 s each on 4 vCPUs (AMD EPYC).", "r²SCAN relaxation, 2 runs (5 steps): 13 s (30 atoms, 32 k-points) and 96 s (120 atoms, 2×2×2 k-mesh) on 16 vCPUs (AMD EPYC).", "r²SCAN single point with band energies, 3 runs: from 9 s (30 atoms, 32 k-points, bands at 23 k-points) to 27 s (120 atoms, 1 k-point, bands at 3 k-points) on 16 vCPUs (AMD EPYC), summing to 54 s.", "r²SCAN single point with band energies, 2 runs (30 atoms, 4 k-points, bands at 2 k-points): 12 s each on 4 vCPUs (AMD EPYC).", "The learned potential PET-MAD, relaxations of the shaken end members, with the choice of their supercell (120 atoms): 78 s on 4 vCPUs (AMD EPYC).", "HSE06 single point with band energies, 4 runs (30 atoms, bands at 2 k-points): from 24 s (18 k-points) to 58 s (4 k-points) on 16 vCPUs (AMD EPYC), summing to 2.5 min.", "icet and the learned potential PET-MAD, search for a special quasirandom structure, and its relaxation to start DFT from (120 atoms): 72 s on 4 vCPUs (AMD EPYC).", "r²SCAN+SOC single point with band energies, 2 runs (30 atoms, 4 k-points, bands at 2 k-points): 10 to 12 s each on 16 vCPUs (AMD EPYC).", "HSE06 single point with unfolded bands (120 atoms, 1 k-point, bands at 2 k-points): 60 min on 16 vCPUs (AMD EPYC).", "Together these used 18 vCPU-hours.", "Its runs, timed or not, include those on its pure end members."]}}